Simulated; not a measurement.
{"formula": "Zn2PdCl6", "space_group": "C2/c", "property": "Bader charges", "method": {"name": "r²SCAN+rVV10, with Bader's analysis of the density", "program": "our DFT code", "known_error": "In our tests on over 100 crystals, our DFT code's and VASP's mean charges of an element differed by 0.01 e in the median, and by about 0.3 e at most, in perchlorates, where our DFT code's match a calculation with all the electrons."}, "notes": ["Sites are numbered by element in the order of the structure's list, and are given only where an element's atoms differ by 0.05 e or more.", "A Bader charge is not an oxidation state: in a salt it's usually smaller, and in an alloy it also counts how the atoms share the space.", "Our own script averages the atoms' charges, and gives any maximum of the density on a bond between two like atoms of a non-metal or metalloid to those atoms.", "The remaining notes are on the crystal's structure and ground state.", "In our tests on compounds of Rh, Ir, Pd, Pt or Au with oxygen or a halogen, the gap in r²SCAN+rVV10 was typically 30 to 50% narrower than HSE06's, which may itself be too wide."], "values": {"mean_charges_e": {"Zn": 1.19, "Pd": 0.71, "Cl": -0.52}, "charges_of_unlike_sites_e": {"Cl1": -0.46, "Cl2": -0.5, "Cl3": -0.59}, "mean_basin_volumes_Å3": {"Zn": 11.7, "Pd": 20.3, "Cl": 27.9}}, "structure": {"cell": {"a": 14.368, "b": 10.018, "c": 6.855, "beta": 120.57}, "sites": [["Zn", "8f", 0.2293, 0.1017, 0.1867], ["Pd", "4e", 0, 0.673, 0.25], ["Cl", "8f", 0.0967, 0.3416, 0.5649], ["Cl", "8f", 0.1572, 0.3187, 0.097], ["Cl", "8f", 0.1453, 0.0302, 0.3798]], "relaxed_in": "r²SCAN+rVV10", "starting_structure": "a calculated one from the Alexandria database"}, "ground_state": {"method": "r²SCAN+rVV10", "program": "our DFT code", "energy_above_hull_meV_per_atom": 50, "magnetic_order": "none"}, "run_times": {"this_property": ["Our DFT code, r²SCAN+rVV10 single point with Bader charges (18 atoms, 105 k-points): 24 s on 16 vCPUs (Intel Xeon)."]}}